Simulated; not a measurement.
{"formula": "Mg2BrCl3", "space_group": "R-3m", "property": "point defect", "of": {"defect": "Br vacancy"}, "method": {"name": "r²SCAN+rVV10 supercell at one k-point, searched from several starting structures in PBEsol, corrected for its size, and set against HSE06's band edges", "program": "VASP 6.6.1, with our DFT code for the band edges and the permittivity, and pydefect 0.10.1 for the correction", "known_error": "Seven anion vacancies' levels were 0.6 eV from measured ones on average; formation energies were 0.5 eV off for Schottky and Frenkel pairs, nearly all in halides, and a like calculation of neutral oxygen vacancies was 0.8 eV off."}, "notes": ["Charges from +1 to −1 were calculated, in a supercell of 48 atoms whose images lie 10.4 Å apart. There, at one mean-value k-point, away from Γ, VASP relaxed seven defect structures with PBEsol, and then, with r²SCAN+rVV10, the best at each charge that the defect held. A relaxation stops, often at its first step in the second functional, once it is predicted to gain under 4 meV more in the first or 8 meV in the second, and that gain is counted. One that runs out of steps may have up to 50 meV left. The size correction (after Kumagai and Oba) uses a static permittivity of 3.5 to 6.3 by axis.", "The remaining notes are on the crystal's structure and ground state.", "The gap of a halide in r²SCAN+rVV10 is typically 25 to 35% too narrow, by our tests."], "caution": "Some of these results are doubtful; see the notes after them.", "structure": {"cell": {"a": 7.346, "c": 18.01}, "sites": [["Mg", "3a", 0, 0, 0], ["Mg", "9e", 0.5, 0, 0], ["Br", "6c", 0, 0, 0.2459], ["Cl", "18h", 0.1657, 0.8343, 0.5921]], "relaxed_in": "r²SCAN+rVV10", "starting_structure": "a calculated one from the Alexandria database"}, "values": {"host_band_gap_eV": 6.52, "stable_charges": [1, 0, -1], "further_charges_may_be_stable": true, "transition_levels": [{"charges": "+1/0", "above_valence_band_eV": 4.38, "below_conduction_band_eV": 2.14}, {"charges": "0/-1", "above_valence_band_eV": 5.0, "below_conduction_band_eV": 1.52}], "formation_energy_with_fermi_level_at_valence_band_top_eV": {"+1": -2.76, "0": 1.61, "-1": 6.62}, "formation_energy_with_fermi_level_in_mid_gap_eV": 0.5, "growth_for_these_energies": {"favours_the_defect": "most", "chemical_potentials_from_elements_at_0_K_eV": {"Br": -2.56}, "in_equilibrium_with": ["elemental Mg", "solid MgBr₂ from the Materials Project"]}, "opposite_growth": {"chemical_potentials_from_elements_at_0_K_eV": {"Br": -1.08}, "in_equilibrium_with": ["Br₂ gas at 1000 K and 1 bar"], "adds_to_formation_energy_eV": 1.48}, "unpaired_electrons": {"+1": 0, "0": 1, "-1": 0}, "capture_of_a_carrier": {"charge_before": 0, "captures": "hole", "zero_phonon_line_eV": 4.38, "relaxation_energy_eV": 1.62, "mean_phonon_energy_meV": 32, "huang_rhys_factor": 50.9, "classical_barrier_to_nonradiative_capture_eV": 1.18, "emission_peak_if_radiative_eV": 2.76, "emission_width_at_300_K_eV": 0.72}}, "ground_state": {"method": "r²SCAN+rVV10", "program": "our DFT code", "energy_above_hull_meV_per_atom": 5, "magnetic_order": "none"}, "notes_on_the_results": {"notes": ["Aligned by the mean electrostatic potential, HSE06's valence-band top lies 0.54 eV below r²SCAN+rVV10's, and its conduction-band bottom 0.04 eV above r²SCAN+rVV10's, whose gap is 5.94 eV with the supercell's settings. Unless it is said below, a deep level stays put while those edges move, so its depth changes by that edge's shift.", "At a charge of +1, its 3 nearest Mg (at first 2.64 Å away) move about 0.3 Å outwards. At a charge of 0, with one unpaired electron and 81% of the atoms' spin on three Mg and three Cl, its 3 nearest Mg (at first 2.64 Å away) move about 0.05 Å inwards. At a charge of −1, its 3 nearest Mg (at first 2.64 Å away) move about 0.35 Å inwards.", "These energies put the crystal 5 meV per atom above its competing phases of other formulas, which is within the functional's error, so it is taken as level with them, which narrows the chemical potentials' range or fixes them.", "At a charge of 0 the defect can capture a hole from the valence-band top, which frees 4.38 eV. The atoms then move, by 5.0 amu^½ Å in mass-weighted distance, and give 1.62 eV to phonons, so the emission peaks at 2.76 eV. Of that relaxation, 0.32 eV is the correction for the cell's size, mostly for the ions' polarisation beyond it. The motion and its forces are only those within the cell. By the forces that set off that motion, the phonons' mean energy is 32 meV, and so the Huang–Rhys factor is 51. That makes the band 0.53 eV wide at half its height in the cold, and 0.72 eV at 300 K. The two states' parabolas cross 1.2 eV up, which is the classical barrier to capture without light. Any error in HSE06's gap passes into these energies. Stiff modes rule the phonons' mean energy, so the Huang–Rhys factor is a lower bound. The hole is taken from its band's edge, though by this method it first traps itself in this crystal, by 0.65 eV, which would lower the zero-phonon line by as much. In our tests in GaN, this method's emission peaks were 0.15 to 0.9 eV too low.", "With the Fermi level at the valence-band top, Cl on Br's site and a distant vacancy of Cl together cost 0.8 eV less, so there this vacancy may turn into such a pair.", "Br₂ and Cl₂ are taken as no richer than at 1000 K and 1 bar, and all else is at 0 K. With the Fermi level less than 2.76 eV above the valence-band top its energy is below zero, so it would form until it had pushed the Fermi level back.", "HSE06 often makes so wide a gap too narrow, by a few tenths of an eV or, in the widest, by over 2 eV, so levels may lie further from one edge or both than is given, and one just inside the true gap may be missed. The edges' error also passes into the formation energies of charged states, and of those with a shallow or localised carrier."]}, "run_times": {"this_property": ["Our DFT code, r²SCAN single point, 2 runs (12 atoms): 6 s (3×3×3 k-mesh) and 7 s (5×5×5 k-mesh) on 4 vCPUs.", "Our DFT code, r²SCAN single point with band energies, 3 runs (12 atoms): from 6 s (3×3×3 k-mesh, bands at 3 k-points) to 8 s (4×4×4 k-mesh, bands at 4 k-points) on 4 vCPUs, summing to 22 s.", "Our DFT code, HSE06 single point (12 atoms, 25 k-points): 17 s on 16 vCPUs (Intel Xeon).", "Our DFT code, r²SCAN DFPT Γ-point phonons, permittivity and Born charges with their ground state (12 atoms, 3×3×3 k-mesh, further k-points of its own for the field's response): 21 s on 16 vCPUs (Intel Xeon).", "pydefect, finite-size charge corrections, 8 runs: 2 to 3 s each on 4 vCPUs, summing to 17 s.", "Its runs, timed or not, include those on the perfect crystal, and any on an element, but not those behind its hull of competing phases."]}}